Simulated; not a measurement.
{"material": "amorphous Zn₄₁Sn₃₂Ga₂₇ oxide", "nominal_atomic_percent": {"Ga": 11.0, "O": 59.27, "Sn": 13.03, "Zn": 16.7}, "how_its_cells_were_made": "The learned potential PET-MAD-S 1.6 cooled 6 melts of about 100 atoms (starting temperature 3200 to 3700 K) at 70 to 80 K/ps, with its pressure corrected to DFT's, to 45% of their starting temperature, and then to 300 K in a few ps. VASP, in r²SCAN+rVV10 without spin, then relaxed each glass's atoms and volume at 0 K. Springs kept the hot anions from pairing. So fast a quench leaves more disorder than a real glass has, and the composition may really crystallise or unmix.", "cells": 6, "density": {"method": "The volume that VASP's r²SCAN+rVV10 gave after the learned potential's quench.", "known_error": "It was 4% from the measured density (root mean square) in 45 oxide glasses and dense films.", "g_per_cm3": 5.88}, "thermal_conductivity": {"method": "Calculated by the harmonic theory of Allen and Feldman, in r²SCAN+rVV10 without spin, by our plane-wave PAW DFT code. That relaxed each cell's atoms again at its volume, to 0.003 eV/Å, and found its force constants by perturbation theory, at 500 eV and Γ. They were interpolated to 4×4×4 wavevectors, with the long-ranged forces of the Born charges. A mode's diffusivity sums its couplings to the others by the heat flux, and we gave that sum's delta function a Gaussian's standard deviation of 0.97 to 1.1 meV, which is four spacings of the lower half of the modes. The modes have Bose–Einstein statistics, and the structure is frozen at every temperature. Anharmonicity, the long free paths of sound waves, any electrons' heat and a film's interfaces are left out.", "known_error": "It usually reads low, and it failed its check on films. For about 55 bulk oxide glasses at room temperature, it gave a median 0.8 of the measured value, and 0.65 to 1.1 for eight in ten. About a quarter of those were measured as diffusivities, which we multiplied by our own heat capacities. For 19 oxide and nitride films the median was 0.8 too, but that range was 0.5 to 1.6, and it predicted the changes between one laboratory's films no better than assuming none. In–Zn and In–Ga–Zn oxides read 0.45 to 0.75, and no oxide of Hf or Zr could be checked. Other temperatures are nearly unchecked, and the cold values can be much lower still, as Si₃N₄'s was at 100 K.", "numerical_tests": "In tests on three to fourteen oxide cells each, other k-points, a higher cutoff or HSE06 moved the value at 300 K by under 2%. Twice the atoms moved Al₂O₃'s by 2%, and SiO₂'s by −1 ± 8%. VASP's force constants, with our own sum, agreed within 3% in two cells.", "cautions": ["Some of these results are doubtful; see the notes after them."], "at_300_k_w_per_m_k": 0.783, "its_standard_error_over_the_cells": 0.02, "by_cell_at_300_k_w_per_m_k": {"1": 0.798, "2": 0.756, "3": 0.876, "4": 0.762, "5": 0.764, "6": 0.74}, "thermal_diffusivity_at_300_k_mm2_per_s": 0.303, "by_temperature_w_per_m_k": {"100 K": 0.439, "150 K": 0.578, "200 K": 0.672, "250 K": 0.737, "300 K": 0.783, "400 K": 0.839, "500 K": 0.87, "600 K": 0.888}, "notes_on_the_results": {"cautions": ["In cell 3, the Bragg reflections are near or over our limit for a glass, so there may be some crystalline order."]}}, "minimum_thermal_conductivity": {"method": "Cahill and Pohl's formula, for comparison, with the speeds of sound from Voigt's averages of VASP's r²SCAN+rVV10 elastic constants. For those a learned potential proposed how the ions follow a strain.", "known_error": "For about 75 oxides and nitrides, the value at 300 K was a median 1.0 times the measured one, and 0.7 to 1.6 for eight in ten. Such cells' Young's moduli average about a fifth under the measured ones, so the speeds are probably a tenth low.", "longitudinal_and_transverse_speeds_km_per_s": [5.11, 2.71], "at_300_k_w_per_m_k": 0.98, "at_high_temperature_w_per_m_k": 1.1}, "thermodynamics": {"method": "Our harmonic sums over the same r²SCAN+rVV10 modes of our DFT code, at constant volume.", "known_error": "They weren't checked against measurements. They leave out anharmonicity, expansion, the glass transition and the configurational entropy.", "heat_capacity_j_per_g_k": {"100 K": 0.193, "150 K": 0.282, "200 K": 0.351, "250 K": 0.402, "300 K": 0.44, "400 K": 0.487, "500 K": 0.514, "600 K": 0.531}, "vibrational_entropy_at_300_k_j_per_k_and_mole_of_atoms": 20.9, "zero_point_energy_mev_per_atom": 65.6}, "vibrations": {"method": "Our sums over the same harmonic r²SCAN+rVV10 modes and Allen–Feldman diffusivities of our DFT code, with the cells pooled. A participation ratio is 1 where all atoms share a mode's energy equally.", "known_error": "They weren't checked against measurements. In four cells of various glasses, VASP's wavenumbers agreed within about 5 cm⁻¹ (root mean square). So small a cell describes the lowest band poorly, and overstates a localised mode's participation ratio.", "columns": ["per cent of the modes", "their mean diffusivity in mm²/s", "per cent of the conductivity at 300 K", "their mean participation ratio at Γ", "per cent of the infrared intensity at Γ, by the Born charges of every cell"], "by_wavenumber_per_cm": {"0 to 50": [1.5, 0.901, 5.6, 0.1, 0.2], "50 to 100": [8.4, 0.463, 16.5, 0.28, 1.1], "100 to 150": [11.7, 0.387, 18.8, 0.33, 1.9], "150 to 200": [10.1, 0.363, 14.9, 0.38, 3.9], "200 to 250": [9.1, 0.322, 11.5, 0.4, 6.0], "250 to 300": [7.9, 0.252, 7.5, 0.39, 6.3], "300 to 350": [6.4, 0.189, 4.3, 0.33, 7.4], "350 to 400": [5.1, 0.172, 2.9, 0.23, 10.1], "400 to 450": [5.4, 0.185, 3.1, 0.2, 13.3], "450 to 500": [5.7, 0.224, 3.6, 0.23, 12.9], "500 to 550": [5.7, 0.226, 3.4, 0.23, 10.9], "550 to 600": [5.8, 0.206, 2.8, 0.23, 9.0], "600 to 650": [5.5, 0.19, 2.2, 0.21, 6.7], "650 to 700": [5.2, 0.17, 1.7, 0.17, 4.8], "700 to 750": [4.2, 0.12, 0.9, 0.11, 3.7], "750 to 800": [1.9, 0.069, 0.2, 0.07, 1.3], "800 to 850": [0.4, 0.009, 0.0, 0.02, 0.4]}}, "dielectric_response": {"method": "Perturbation theory in r²SCAN+rVV10 by our DFT code, on a shifted 2×2×2 mesh, with the ions' part from the harmonic modes at Γ. One soft mode can dominate that part in a cell, so these are medians over every cell.", "known_error": "These weren't themselves checked against measurements. In 356 oxide cells both constants were a median 2% above those of a method in VASP, whose static constant erred by about 25% against measured oxides. That one was 1.6 to 1.8 times too high for five of nine films with much La or Zr, and only 0.4 to 0.6 of the four highest measured constants, those of Nb₂O₅, SrTa₂O₆, LaLuO₃ and a bismuth borate.", "electronic_dielectric_constant": 4.01, "static_dielectric_constant": 13.5, "mean_born_charges_e": {"Ga": 2.97, "O": -2.02, "Sn": 3.9, "Zn": 2.17}}, "run_times": ["r²SCAN+rVV10 relaxation, perturbation theory with a field and Allen–Feldman sums in our DFT code, 6 runs (96 to 103 atoms): 520 to 753 s each on 16 vCPUs (AMD EPYC)."]}